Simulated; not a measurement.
{"formula": "ZnTe", "space_group": "F-43m", "property": "point defect", "of": {"defect": "Cr on Zn's site"}, "method": {"name": "HSE06 supercell at one k-point, with the atoms relaxed from where r²SCAN+rVV10 left them after a search in PBEsol, and corrected for its size, with r²SCAN+rVV10's changes of energy in a larger supercell of 128 atoms", "program": "VASP 6.6.1, with our DFT code for the band gap and the permittivities, and pydefect 0.10.1 for the correction", "known_error": "Twelve levels of V to Ni in five semiconductors, none an oxide or halide, lay 0.2 eV too near the valence band on average and up to 0.75; those tests had no larger supercell and no relaxation in the hybrid. This method failed a later check on 3d metals on a host atom's site, though it would have passed without the cases in Ge. It missed 10 of 29 measured levels, and we allowed at most a fifth. With each missed one put at a band edge, it was off by 22% of the gap on average, and a guess of mid-gap by 22%. That leaves out 16 more, which it hadn't settled or hadn't been run for. Of the 14 in hosts other than Ge it missed 1, and was off by 9%, against that guess's 22%."}, "notes": ["Charges from +4 to −2 were calculated, in a supercell of 54 atoms whose images lie 12.9 Å apart. There, at one mean-value k-point, away from Γ, VASP relaxed 39 defect structures with PBEsol, and then, with r²SCAN+rVV10, the best at each charge that the defect held. A relaxation stops, often at its first step in the second functional, once it is predicted to gain under 4 meV more in the first or 8 meV in the second, and that gain is counted. One that runs out of steps may have up to 50 meV left. The size correction (after Kumagai and Oba) uses a static permittivity of 10.3.", "Where Cr has a partly filled d or f shell, its levels are less sure, since its starting structures and spins come from semilocal functionals, and a hybrid too can misplace such a shell.", "Only the nearest neighbours are listed, so longer bonds may be left out.", "The remaining notes are on the crystal's structure and ground state.", "The gap in r²SCAN+rVV10 is typically 20 to 30% too narrow, by our tests.", "With spin–orbit coupling a gap in r²SCAN+rVV10 is usually too narrow, so it needn't be nearer the real one than the gap without."], "caution": "Some of these results are doubtful; see the notes after them.", "structure": {"cell": {"a": 6.082}, "sites": [["Zn", "4a", 0, 0, 0], ["Te", "4c", 0.25, 0.25, 0.25]], "relaxed_in": "r²SCAN+rVV10", "starting_structure": "a measured one from the Crystallography Open Database"}, "values": {"host_band_gap_eV": 2.32, "stable_charges": [1, 0, -1], "transition_levels": [{"charges": "+1/0", "above_valence_band_eV": 0.11, "below_conduction_band_eV": 2.21}, {"charges": "0/-1", "above_valence_band_eV": 1.29, "below_conduction_band_eV": 1.03}], "capture_of_a_carrier": {"charge_before": -1, "captures": "hole", "zero_phonon_line_eV": 1.29, "relaxation_energy_eV": 0.13, "mean_phonon_energy_meV": null, "huang_rhys_factor": null, "classical_barrier_to_nonradiative_capture_eV": null, "emission_peak_if_radiative_eV": 1.16, "emission_width_at_300_K_eV": 0.19}}, "measured": ["Measured on ZnTe (F-43m): defect level above the valence band 1.4 eV (for Cr, acceptor (-/0), substitutional on cation site)."], "ground_state": {"method": "r²SCAN+rVV10", "program": "our DFT code", "energy_above_hull_meV_per_atom": 0, "magnetic_order": "none"}, "notes_on_the_results": {"notes": ["VASP then relaxed the perfect cell and nine of the defect's structures in HSE06, on the same lattice but without dispersion forces. The perfect cell's atoms hardly moved. The valence-band top is the perfect cell's highest level, moved by r²SCAN's step from its k-point to the true top, and the gap of 2.3 eV is HSE06's by our DFT code. These values leave out spin–orbit coupling, which narrows the ground state's gap by 0.28 eV.", "With r²SCAN+rVV10, VASP also relaxed the states that are stable or nearly so in a larger supercell, of 128 atoms whose images lie 17.2 Å apart, and corrected them likewise. That changed their energies by +0.06 eV at +1, +0.06 eV at 0 and −0.03 eV at −1. HSE06 wasn't run in that cell, and its energies at those charges are given the same changes.", "As the Fermi level rises through the gap, the defect's charge goes from +1 to 0, then −1. (+1/0) lies 0.11 eV above the valence-band top and 2.21 eV below the conduction-band bottom. (0/−1) lies 1.29 eV above the valence-band top and 1.03 eV below the conduction-band bottom.", "Counting from the valence-band top, the study from r²SCAN+rVV10's energies, in the same gap, has (+1/0) at 0.39 eV; (0/−1) at 1.24 eV.", "At a charge of +1, with three unpaired electrons and 83% of the atoms' spin on one Cr, it has 4 Te at 2.64 to 2.66 Å, where Zn had 4 Te at 2.63 Å. At a charge of 0, with four unpaired electrons and 93% of the atoms' spin on one Cr, it has 4 Te at 2.69 Å, where Zn had 4 Te at 2.63 Å. At a charge of −1, with five unpaired electrons and 94% of the atoms' spin on one Cr, it has 4 Te at 2.69 Å, where Zn had 4 Te at 2.63 Å.", "In HSE06 some of the charge is in a band at a charge of +4 and −2, so those are left out.", "The defect's own relaxation in HSE06 gained 0.01 eV at +2, 0.00 eV at +1, 0.00 eV at 0 and 0.00 eV at −1.", "At a charge of −1 the defect can capture a hole from the valence-band top, which frees 1.29 eV. The atoms then move, by 1.8 amu^½ Å in mass-weighted distance, and give 0.13 eV to phonons, so the emission peaks at 1.16 eV. Of that relaxation, 0.06 eV is the correction for the cell's size, mostly for the ions' polarisation beyond it. The motion and its forces are only those within the cell. They relax too little within the cell for the phonons' energy to be told from noise, but by a classical estimate the band is 0.19 eV wide at half its height at 300 K. As it came, that energy is 21 meV, for a Huang–Rhys factor of 6.2, which is only for information. The two states' parabolas cross 2.6 eV up, which is the classical barrier to capture without light. Any error in HSE06's gap passes into these energies. This isn't the light of a transition within Cr's own d or f shells, which wasn't calculated. With so little relaxation the barrier can't be told from noise either. In our one test, HSE06 put the emission of C in GaN 0.6 eV too low.", "The level (+1/0) lies so near the valence-band top that the charge +1 may not be stable.", "The functionals r²SCAN+rVV10 and HSE06 agree that this defect can turn positive (a donor level) or negative (an acceptor level), and that it is stable at a charge of +1, 0 and −1. A level counts here however deep it is, and needn't dope the crystal. Further charges may be stable in r²SCAN+rVV10. The defect has no settled list of charges in DD-RSH-CAM. Of the levels that can be compared, (+1/0) differs most: r²SCAN+rVV10 and HSE06 put it 17% and 5% of the way up their gaps, and differ by 12% of the gap. Levels that aren't settled in DD-RSH-CAM are left out of this comparison, and the functionals may differ more on those. These results aren't independent: each hybrid starts from r²SCAN+rVV10's structures and spins and tries no other charge, and r²SCAN+rVV10 takes HSE06's band edges.", "Across a series of dopants on Zn's site in this crystal, r²SCAN+rVV10 and HSE06 agree on the trend of the levels that both give as values. Among 5 dopants, 13 pairs of those levels have the same charges and lie at least 5% of the gap apart in some functional, and both put 13 of these pairs in the same order. That leaves out any level that one of them doesn't settle, on which they may agree less. On whether a dopant can turn positive, negative, both or neither anywhere in the gap, they agree for 4 of the 5 whose stable charges both give. DD-RSH-CAM has too few of those levels to be compared."]}, "run_times": {"this_property": ["Our DFT code, r²SCAN single point, 2 runs (2 atoms): 4 s (6×6×6 k-mesh) and 5 s (9×9×9 k-mesh) on 4 vCPUs (AMD EPYC).", "Our DFT code, r²SCAN single point with band energies, 3 runs (2 atoms): from 3 s (6×6×6 k-mesh, bands at 9 k-points) to 4 s (6×6×6 k-mesh, bands at 45 k-points) on 4 vCPUs (AMD EPYC), summing to 10 s.", "Our DFT code, HSE06 single point with band energies (2 atoms, 6×6×6 k-mesh, bands at 3 k-points): 14 s on 16 vCPUs (AMD EPYC).", "Our DFT code, r²SCAN DFPT Γ-point phonons, permittivity and Born charges with their ground state (2 atoms, 7×7×7 k-mesh, further k-points of its own for the field's response): 13 s on 4 vCPUs (AMD EPYC).", "pydefect, finite-size charge corrections, 51 runs: 1 to 4 s each on 4 vCPUs, summing to 2.1 min.", "Its runs, timed or not, include those on the perfect crystal, and the semilocal search for the defect's structures."]}}